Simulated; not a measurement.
{"formula": "BaSr4Ga2", "space_group": "Cmmm", "property": "electric field gradients and quadrupole couplings", "method": {"name": "r²SCAN", "program": "dft", "known_error": "In our tests on 74 crystals, none a known magnet or with a U, 83 quadrupole couplings lay typically 10% from the measured ones, but small ones can be far off, and in four salts with nearly degenerate d orbitals Fe's Mössbauer splittings were mostly 1.6 to 3 times too large."}, "notes": ["The gradients are for atoms at rest. Vzz is the tensor's principal value of largest size. A coupling is the size of eQVzz/h, for the isotope's tabulated quadrupole moment Q (Stone, IAEA, INDC(NDS)-0833, 2021). A site's number counts its element's sites in the structure's order.", "The gradients are those of the magnetic state, whose order, uneven filling of the orbitals or slight distortion can give a site a gradient or an asymmetry that the structure's symmetry forbids. Where it makes a site's atoms differ, the largest is given. An NQR line leaves out the hyperfine field of that order, which would split it."], "caution": "Some of these results are doubtful; see the notes after them.", "structure": {"cell": {"a": 5.463, "b": 19.607, "c": 5.497}, "sites": [["Ba", "2a", 0, 0, 0], ["Sr", "4i", 0, 0.3378, 0], ["Sr", "4j", 0, 0.1599, 0.5], ["Ga", "4j", 0, 0.4382, 0.5]], "relaxed_in": "r²SCAN", "starting_structure": "a calculated one from the Alexandria database"}, "values": {"sites": {"Ba": {"Vzz_1e21_V_per_m2": 5.5, "asymmetry": 0.01, "isotope": "137Ba", "quadrupole_coupling_size_MHz": 31.4, "highest_NQR_line_MHz": 15.7}, "Sr1": {"Vzz_1e21_V_per_m2": 2.65, "asymmetry": 0.59, "isotope": "87Sr", "quadrupole_coupling_size_MHz": 19.5, "highest_NQR_line_MHz": 3.16}, "Sr2": {"Vzz_1e21_V_per_m2": -2.86, "asymmetry": 0.47, "isotope": "87Sr", "quadrupole_coupling_size_MHz": 21.1, "highest_NQR_line_MHz": 3.46}, "Ga": {"Vzz_1e21_V_per_m2": -4.62, "asymmetry": 0.07, "Vzz_axis": "along b (towards a neighbouring Ga)", "isotope": "69Ga", "quadrupole_coupling_size_MHz": 19.1, "highest_NQR_line_MHz": 9.56}}}, "ground_state": {"method": "r²SCAN", "program": "dft", "energy_above_hull_meV_per_atom": 98, "magnetic_order": "antiferromagnetic"}, "notes_on_the_results": {"notes": ["By Löwdin's projections, Ga's p orbital along the axis of Vzz holds 0.84 electrons, and the two across it 0.79 each on average. These counts move charge from anions to cations, so they compare only between sites with like neighbours, and to about 0.03 electron. In our tests an imbalance of under 0.2 electron followed the gradient poorly.", "At Ba, Sr1 and Sr2, a coarser mesh of k-points may change the gradient by up to a quarter, or by 0.04 × 10²¹ V/m² where it is small.", "The remaining notes are on the crystal's structure and ground state.", "DFT often gives a metal weak moments that the real one lacks, so this one's may not be real."]}, "run_times": {"this_property": ["r²SCAN single point with electric field gradients, 2 runs (14 atoms, spin-polarised): 61 s (168 k-points) and 2.5 min (324 k-points) on 16 vCPUs (Intel Xeon).", "r²SCAN single point (14 atoms, 168 k-points, spin-polarised): 84 s on 16 vCPUs (Intel Xeon).", "Together these used 78 vCPU-minutes."]}}